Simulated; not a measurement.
{"material": "ScSb on GaN(000-1)", "family": "contacts to nitride semiconductors", "design": {"semiconductor": "GaN", "face": "(000-1)", "contact": "ScSb"}, "name": "ScSb on GaN(000-1)", "semiconductor": "GaN", "semiconductor_face": "(000-1)", "contact": "ScSb", "contact_structure": "relaxed from COD 1527139", "contact_space_group": "Fm-3m", "spin": "none, so any magnetic order is left out", "terminating_element": null, "segregated_element": null, "method": "Periodic cells of alternating semiconductor and contact, each with two interfaces and its own orientation of the contact, which takes the strain. The learned potential PET-MAD chose each cell's endings and arrangement. Our DFT code then relaxed all but the semiconductor's middle in r²SCAN (PAW, 480 eV). A barrier joins r²SCAN's Fermi level to the bulk's HSE06 band edges through the electrostatic potential in that middle, with spin–orbit coupling in the valence edge. It is the named face's, and the interface energy is the mean of that face's and the opposite one's. The interface energy is against the bulk semiconductor and the strained contact, whose strain energy is the learned potential's, at the chemical potentials given, which are in the middle of any range that is left free, and against the pure element for any added atoms. That with no reservoir has each cell at the potentials that favour it least, of those that the two crystals allow. A relaxation has settled once its forces are under 0.12 eV/Å and the next step promises under 0.03 eV, or once they are under 0.35 eV/Å and two steps have gained under 0.03 eV.", "check_against_measurements": {"summary": "This method failed its comparison with measurements on such contacts. Against published electron barriers of 13 contacts on GaN and AlN, it was 1.16 eV off (root mean square), though studies of n-type and p-type layers differ by more than that among themselves. Within one study, the difference between two contacts was 1.00 eV off, which is worse than the 0.42 eV of predicting none. AlGaN₂, BN, most compounds and interface energies are unchecked. That comparison came before the search was made to favour stoichiometric faces, and a rerun of most of its cases was still worse than predicting none. The calculated gaps of GaN and AlN are 3.15 and 5.61 eV, against a measured 3.43 (Liu et al., MRS Proceedings) and 6.02 (Physical Review B 82, 075208, 2010). So these values are this method's, and aren't known to be a real contact's.", "properties": {}}, "notes": ["with one cell, the barrier is that of the arrangement found, and another search could give a different one", "on this polar face the barrier is rough, as the potential's slope in the semiconductor's middle is followed in a straight line to the face", "every interface is clean and at 0 K; the search lets the outer 3 to 4 Å of each crystal mix, which for a reactive metal can take up most or all of the contact, as that may be only 11 Å thick", "the search is short and can miss the lowest arrangement, and the barriers have no image lowering or band bending", "the k-mesh is shifted to leave out the zone's centre, so states at a band's very edge aren't sampled; a negative barrier means that the Fermi level lies in the band, and its size is rough", "VASP supplied the band edges' small steps from the k-mesh to the true extrema, and the spin–orbit shift", "in choosing the cells, any more or less N than a stoichiometric face has was priced at whichever end of the semiconductor's range of chemical potentials favours it least", "the search could add or remove outer atoms, so the element that meets the contact needn't be the one that usually ends this face"], "electron_barrier_eV": 0.57, "hole_barrier_eV": 2.58, "hse06_band_gap_eV": 3.15, "interface_energy_J_per_m2": 0.39, "interface_energy_with_no_reservoir_J_per_m2": 1.24, "values_are": "means over the cells", "cells_without_a_result": 0, "barrier_standard_error_eV": 0.27, "barrier_standard_error_is": "from the 0.27 eV by which such a contact's cells usually scatter", "chemical_potentials_against_the_elements_eV": {"Ga": -0.65, "N": -0.65, "Sc": -1.14, "Sb": -1.14}, "cells": [{"contact_face": "(111)", "contact_strains_percent": [1.4, 1.4], "area_angstrom2": 61.6, "formula": "Ga60N63Sb16Sc20", "electron_barrier_eV": 0.57, "hole_barrier_eV": 2.58, "interface_energy_J_per_m2": 0.39, "rough_electron_barrier_at_the_opposite_face_eV": 0.13, "k_mesh": [4, 4, 1], "largest_force_eV_per_angstrom": 0.113, "relaxation_settled": true, "thickest_mixed_layer_angstrom": 0.0, "contact_atoms": 36, "contact_atoms_over_3.6_angstrom_from_the_semiconductors": 21, "structure_from_the_learned_potential": {"lattice_angstrom": [[6.377, 5.523, 0.0], [-7.971, 2.761, 0.0], [4.527, 1.683, 37.653]], "species": ["Sb", "Sb", "Sb", "Sb", "Sc", "Sc", "Sc", "Sc", "Ga", "N", "N", "N", "N", "N", "N", "N", "Ga", "Ga", "Ga", "Ga", "Ga", "Ga", "Ga", "Ga", "N", "N", "N", "N", "N", "N", "N", "Ga", "Ga", "Ga", "Ga", "Ga", "Ga", "Ga", "Ga", "Ga", "N", "N", "N", "N", "N", "N", "N", "Ga", "Ga", "Ga", "Ga", "Ga", "Ga", "Ga", "N", "N", "N", "N", "N", "N", "N", "Ga", "Ga", "Ga", "Ga", "Ga", "Ga", "Ga", "N", "N", "N", "N", "N", "N", "N", "Ga", "Ga", "Ga", "Ga", "Ga", "Ga", "Ga", "N", "N", "N", "N", "N", "N", "N", "Ga", "Ga", "Ga", "Ga", "Ga", "Ga", "Ga", "N", "N", "N", "N", "N", "N", "N", "Ga", "Ga", "Ga", "Ga", "Ga", "Ga", "Ga", "N", "N", "N", "N", "N", "N", "N", "Ga", "Ga", "Ga", "Ga", "Ga", "Ga", "Ga", "N", "N", "N", "N", "N", "N", "N", "Sc", "Sc", "Sc", "Sc", "Sb", "Sb", "Sb", "Sb", "Sc", "Sc", "Sc", "Sc", "Sb", "Sb", "Sb", "Sb", "Sc", "Sc", "Sc", "Sc", "Sb", "Sb", "Sb", "Sb", "Sc", "Sc", "Sc", "Sc"], "cartesian_positions_angstrom": [[-0.475, 4.873, -13.649], [3.117, 4.016, -13.223], [0.193, 1.185, -13.354], [-3.899, 2.515, -13.306], [5.849, 4.082, -12.94], [0.055, 5.535, -10.906], [1.643, 2.716, -11.004], [-1.664, 2.769, -11.186], [-4.702, 2.736, -10.747], [-1.738, 6.593, -10.83], [3.162, 3.695, -9.926], [-0.017, 3.624, -10.183], [-1.646, 0.945, -10.117], [1.696, 6.456, -10.076], [-6.295, 3.605, -10.061], [-3.166, 3.734, -10.059], [-1.587, 8.503, -10.719], [3.213, 5.451, -10.722], [-3.278, 5.554, -10.48], [-0.007, 3.638, -8.207], [1.624, 6.446, -8.116], [-6.338, 3.682, -8.108], [-3.17, 3.659, -8.094], [-1.622, 0.936, -8.138], [-3.198, 5.513, -7.473], [3.195, 5.534, -7.45], [-1.597, 8.309, -7.511], [-1.579, 2.759, -7.486], [1.562, 2.749, -7.464], [0.012, 5.497, -7.539], [-4.766, 2.753, -7.472], [3.148, 3.694, -8.01], [-1.592, 6.451, -7.779], [-4.78, 2.755, -5.504], [-3.207, 5.505, -5.461], [-1.589, 2.765, -5.518], [0.024, 5.502, -5.494], [-0.001, 0.031, -5.483], [1.58, 2.758, -5.502], [3.194, 5.532, -5.491], [-6.37, 3.681, -4.887], [3.18, 3.68, -4.89], [-3.187, 3.672, -4.887], [-1.591, 6.444, -4.927], [-1.594, 0.928, -4.883], [-0.004, 3.682, -4.884], [1.591, 6.439, -4.886], [-6.377, 3.682, -2.917], [3.188, 3.682, -2.917], [-3.188, 3.682, -2.917], [-1.594, 6.443, -2.917], [-1.594, 0.92, -2.917], [0.0, 3.682, -2.917], [1.594, 6.443, -2.917], [-4.783, 2.761, -2.277], [-3.188, 5.522, -2.277], [-1.594, 2.761, -2.277], [0.0, 5.522, -2.277], [0.0, 0.0, -2.277], [1.594, 2.761, -2.277], [3.188, 5.522, -2.277], [-4.783, 2.761, -0.32], [-3.188, 5.522, -0.32], [-1.594, 2.761, -0.32], [0.0, 5.522, -0.32], [0.0, 0.0, -0.32], [1.594, 2.761, -0.32], [3.188, 5.522, -0.32], [-6.377, 3.682, 0.32], [3.188, 3.682, 0.32], [-3.188, 3.682, 0.32], [-1.594, 6.443, 0.32], [-1.594, 0.92, 0.32], [0.0, 3.682, 0.32], [1.594, 6.443, 0.32], [-6.377, 3.682, 2.277], [3.188, 3.682, 2.277], [-3.188, 3.682, 2.277], [-1.594, 6.443, 2.277], [-1.594, 0.92, 2.277], [0.0, 3.682, 2.277], [1.594, 6.443, 2.277], [-4.783, 2.761, 2.917], [-3.188, 5.522, 2.917], [-1.594, 2.761, 2.917], [0.0, 5.522, 2.917], [0.0, 0.0, 2.917], [1.594, 2.761, 2.917], [3.188, 5.522, 2.917], [-4.781, 2.762, 4.861], [-3.186, 5.526, 4.859], [-1.595, 2.761, 4.862], [0.002, 5.53, 4.861], [0.006, 0.002, 4.862], [1.594, 2.767, 4.86], [3.184, 5.526, 4.86], [-6.37, 3.689, 5.513], [3.191, 3.685, 5.51], [-3.19, 3.685, 5.51], [-1.595, 6.445, 5.517], [-1.594, 0.913, 5.506], [-0.004, 3.689, 5.505], [1.593, 6.447, 5.53], [-0.019, 3.706, 7.438], [-6.349, 3.698, 7.451], [-1.592, 0.89, 7.44], [3.189, 3.692, 7.442], [-3.196, 3.68, 7.445], [-1.591, 6.449, 7.457], [1.586, 6.451, 7.48], [1.581, 2.799, 8.08], [-7.935, 2.771, 8.088], [-1.603, 2.734, 8.052], [-3.195, 5.524, 8.112], [3.18, 5.514, 8.124], [-0.015, 5.533, 8.136], [-4.77, 2.77, 8.141], [1.496, 2.875, 9.989], [-7.822, 2.829, 10.011], [-1.607, 2.614, 9.954], [-3.19, 5.497, 10.037], [3.157, 5.498, 10.065], [-4.733, 2.791, 10.099], [-0.06, 5.548, 10.089], [-6.282, 3.83, 10.706], [-1.543, 0.795, 10.682], [-0.142, 3.685, 10.704], [1.572, 6.446, 10.732], [-3.103, 3.668, 10.782], [3.202, 3.66, 10.875], [-1.645, 6.495, 10.794], [-1.608, 3.897, 12.334], [5.069, 4.784, 12.186], [-5.422, 4.904, 12.388], [1.508, 6.398, 12.825], [0.822, 3.984, 14.129], [-6.617, 2.691, 14.059], [-2.399, 1.434, 14.057], [-3.234, 5.44, 14.218], [-0.813, 5.907, 15.822], [3.185, 4.633, 15.808], [-4.134, 3.116, 15.783], [-0.08, 1.754, 15.849], [1.534, 6.389, 17.525], [5.528, 4.985, 17.54], [-1.702, 3.618, 17.486], [2.345, 2.253, 17.46], [-3.298, 5.411, 19.19], [0.739, 4.042, 19.099], [-6.392, 2.752, 19.18], [-2.471, 1.35, 19.184], [-0.846, 5.893, 20.772], [3.118, 4.532, 20.855], [-4.078, 3.185, 21.048], [-0.064, 1.794, 20.838], [2.2, 2.383, 22.594], [-1.538, 3.665, 22.512], [5.625, 4.942, 22.378], [1.46, 6.269, 22.473]]}, "structure_relaxed_in_r2scan": {"lattice_angstrom": [[6.377, 5.523, 0.0], [-7.971, 2.761, 0.0], [4.303, 2.3, 37.419]], "species": ["Sb", "Sb", "Sb", "Sb", "Sc", "Sc", "Sc", "Sc", "Ga", "N", "N", "N", "N", "N", "N", "N", "Ga", "Ga", "Ga", "Ga", "Ga", "Ga", "Ga", "Ga", "N", "N", "N", "N", "N", "N", "N", "Ga", "Ga", "Ga", "Ga", "Ga", "Ga", "Ga", "Ga", "Ga", "N", "N", "N", "N", "N", "N", "N", "Ga", "Ga", "Ga", "Ga", "Ga", "Ga", "Ga", "N", "N", "N", "N", "N", "N", "N", "Ga", "Ga", "Ga", "Ga", "Ga", "Ga", "Ga", "N", "N", "N", "N", "N", "N", "N", "Ga", "Ga", "Ga", "Ga", "Ga", "Ga", "Ga", "N", "N", "N", "N", "N", "N", "N", "Ga", "Ga", "Ga", "Ga", "Ga", "Ga", "Ga", "N", "N", "N", "N", "N", "N", "N", "Ga", "Ga", "Ga", "Ga", "Ga", "Ga", "Ga", "N", "N", "N", "N", "N", "N", "N", "Ga", "Ga", "Ga", "Ga", "Ga", "Ga", "Ga", "N", "N", "N", "N", "N", "N", "N", "Sc", "Sc", "Sc", "Sc", "Sb", "Sb", "Sb", "Sb", "Sc", "Sc", "Sc", "Sc", "Sb", "Sb", "Sb", "Sb", "Sc", "Sc", "Sc", "Sc", "Sb", "Sb", "Sb", "Sb", "Sc", "Sc", "Sc", "Sc"], "cartesian_positions_angstrom": [[-0.178, 4.393, -13.34], [3.547, 2.998, -13.346], [0.288, 0.73, -13.327], [-3.734, 1.779, -13.029], [6.09, 3.682, -12.806], [0.136, 5.526, -10.702], [1.574, 2.774, -11.044], [-1.682, 2.825, -11.033], [-4.735, 2.767, -10.697], [-1.708, 6.515, -10.402], [3.079, 3.821, -10.013], [-0.028, 3.62, -10.046], [-1.607, 0.969, -10.045], [1.691, 6.551, -9.9], [-6.324, 3.677, -10.062], [-3.232, 3.801, -10.034], [-1.598, 8.458, -10.714], [3.183, 5.637, -10.738], [-3.424, 5.586, -10.686], [-0.02, 3.667, -8.129], [1.608, 6.498, -8.015], [-6.357, 3.721, -8.116], [-3.197, 3.725, -8.1], [-1.622, 0.962, -8.113], [-3.206, 5.582, -7.499], [3.19, 5.56, -7.41], [-1.597, 8.312, -7.514], [-1.618, 2.791, -7.452], [1.576, 2.786, -7.445], [-0.039, 5.549, -7.522], [-4.784, 2.82, -7.422], [3.135, 3.749, -8.089], [-1.628, 6.486, -8.165], [-4.789, 2.793, -5.487], [-3.194, 5.55, -5.524], [-1.603, 2.78, -5.508], [-0.022, 5.539, -5.532], [-0.004, 0.016, -5.533], [1.583, 2.778, -5.503], [3.189, 5.541, -5.481], [-6.393, 3.698, -4.869], [3.183, 3.693, -4.868], [-3.19, 3.71, -4.869], [-1.602, 6.464, -4.883], [-1.589, 0.938, -4.869], [-0.009, 3.706, -4.875], [1.577, 6.458, -4.877], [-6.377, 3.682, -2.917], [3.188, 3.682, -2.917], [-3.188, 3.682, -2.917], [-1.594, 6.443, -2.917], [-1.594, 0.92, -2.917], [0.0, 3.682, -2.917], [1.594, 6.443, -2.917], [-4.783, 2.761, -2.277], [-3.188, 5.522, -2.277], [-1.594, 2.761, -2.277], [0.0, 5.522, -2.277], [0.0, 0.0, -2.277], [1.594, 2.761, -2.277], [3.188, 5.522, -2.277], [-4.783, 2.761, -0.32], [-3.188, 5.522, -0.32], [-1.594, 2.761, -0.32], [0.0, 5.522, -0.32], [0.0, 0.0, -0.32], [1.594, 2.761, -0.32], [3.188, 5.522, -0.32], [-6.377, 3.682, 0.32], [3.188, 3.682, 0.32], [-3.188, 3.682, 0.32], [-1.594, 6.443, 0.32], [-1.594, 0.92, 0.32], [0.0, 3.682, 0.32], [1.594, 6.443, 0.32], [-6.377, 3.682, 2.277], [3.188, 3.682, 2.277], [-3.188, 3.682, 2.277], [-1.594, 6.443, 2.277], [-1.594, 0.92, 2.277], [0.0, 3.682, 2.277], [1.594, 6.443, 2.277], [-4.783, 2.761, 2.917], [-3.188, 5.522, 2.917], [-1.594, 2.761, 2.917], [0.0, 5.522, 2.917], [0.0, 0.0, 2.917], [1.594, 2.761, 2.917], [3.188, 5.522, 2.917], [-4.781, 2.755, 4.873], [-3.19, 5.52, 4.871], [-1.6, 2.756, 4.874], [-0.0, 5.526, 4.873], [0.003, -0.005, 4.874], [1.593, 2.763, 4.873], [3.181, 5.519, 4.873], [-6.371, 3.682, 5.5], [3.19, 3.68, 5.509], [-3.192, 3.682, 5.508], [-1.597, 6.438, 5.511], [-1.597, 0.909, 5.498], [-0.007, 3.684, 5.497], [1.592, 6.44, 5.528], [-0.025, 3.698, 7.448], [-6.35, 3.687, 7.452], [-1.602, 0.883, 7.449], [3.191, 3.684, 7.466], [-3.201, 3.677, 7.466], [-1.595, 6.432, 7.47], [1.589, 6.438, 7.502], [1.574, 2.784, 8.053], [-7.942, 2.761, 8.054], [-1.609, 2.726, 8.044], [-3.193, 5.516, 8.121], [3.184, 5.505, 8.13], [-0.015, 5.523, 8.13], [-4.775, 2.76, 8.132], [1.481, 2.848, 9.976], [-7.841, 2.813, 9.982], [-1.615, 2.61, 9.965], [-3.196, 5.507, 10.095], [3.188, 5.466, 10.114], [-4.746, 2.784, 10.12], [-0.064, 5.528, 10.116], [-6.308, 3.804, 10.685], [-1.527, 0.794, 10.686], [-0.147, 3.666, 10.69], [1.582, 6.431, 10.724], [-3.11, 3.654, 10.781], [3.141, 3.617, 10.804], [-1.633, 6.512, 10.778], [-1.618, 3.797, 12.393], [5.348, 4.908, 12.352], [-5.459, 4.948, 12.392], [1.552, 6.386, 12.8], [0.825, 3.995, 14.109], [-6.539, 2.701, 14.063], [-2.38, 1.423, 14.078], [-3.217, 5.463, 14.161], [-0.823, 5.901, 15.832], [3.173, 4.588, 15.834], [-4.082, 3.148, 15.823], [-0.045, 1.764, 15.845], [1.547, 6.389, 17.481], [5.547, 4.99, 17.493], [-1.66, 3.604, 17.453], [2.359, 2.249, 17.45], [-3.231, 5.412, 19.143], [0.746, 4.071, 19.097], [-6.389, 2.722, 19.146], [-2.464, 1.325, 19.139], [-0.817, 5.91, 20.761], [3.14, 4.493, 20.774], [-4.05, 3.157, 20.956], [-0.072, 1.806, 20.764], [2.191, 2.288, 22.45], [-1.561, 3.67, 22.414], [5.571, 5.01, 22.276], [1.557, 6.216, 22.43]]}}], "notes_on_the_results": {"notes": ["the search could add or remove atoms at the chemical potentials given, as if from a reservoir, and the interface energy includes what that gained; had the two crystals been their only source, with pure elements left over, the same cells would give 1.24 J/m², or less if those elements reacted in turn"]}, "run_times": ["structure search with the learned potential PET-MAD (159 atoms): 646 s on 16 vCPUs (AMD EPYC).", "r²SCAN relaxation in our DFT code (159 atoms): 294 s on 16 vCPUs (AMD EPYC).", "r²SCAN single point in our DFT code (159 atoms): 901 s on 16 vCPUs (AMD EPYC)."]}